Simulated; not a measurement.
{"property": "formation energy and charge levels of a defect in a 2D semiconductor or insulator", "host": "monolayer MoSe₂ (2H)", "formula": "MoSe2", "defect": "Fe on a site of Mo beside a vacancy on a site of Se", "symbol": "Fe_Mo–v_Se", "series": ["Atoms on a site of Mo, beside a vacancy on a site of Se, in monolayer MoSe₂, with what is put in changing", "Monolayers with Fe on the site of a cation beside a vacancy on the site of an anion, with the host changing"], "method": "Plane-wave PAW DFT in our DFT code, on a free-standing monolayer that repeats only in its plane, with no symmetry and no vibrations. r²SCAN+rVV10 made 106 rough relaxations in a cell of 48 sites at one k-point, from different sites, remade bonds, random moves and net spins, and from the lowest neutral shapes among 120 relaxations in the learned potential PET-MAD and in another. r²SCAN+rVV10 relaxed the lowest few at each charge in the main cell of 108 sites at Γ, and HSE06, which has no dispersion here, relaxed the lowest few of those, and each charge's shape at the next. r²SCAN+rVV10 also tried HSE06's lowest. rev-vdW-DF2 relaxed only r²SCAN+rVV10's lowest, or failing that HSE06's. Each of these three functionals has its own lattice, which is held. Forces were brought under 0.025 eV/Å. The charges from −2 to +2 were tried. The screened hybrid is a single point on HSE06's structure. It is r²SCAN with a share of exact exchange that follows the sheet's calculated screening, from 6% at short range to 100% at long range. Spin–orbit coupling is only in the values that name it, which are single points with any moment along the normal. Each listed charge's lowest state in the main cell was tested by our DFT code's search for lower electronic states. A charged cell is corrected to a lone defect by our own form of the dielectric-slab correction (after Komsa and others, Phys. Rev. X 4, 031044), with r²SCAN+rVV10's static polarisabilities and the far atoms' potentials. The large cell has 243 sites.", "lab_check_and_known_error": "This kind missed its lab check for levels, sites and ionisation energies, and passed it for the type of doping. The levels were measured by tunnelling in Mo and W dichalcogenides on substrates, while these sheets are free, and are themselves uncertain by 0.1 to 0.35 eV. With spin–orbit shifts added, HSE06's one-electron levels missed 21 measured depths by 0.30 eV on average (14% of the gap, against a mark of 10%), mostly by being shallower, and ordered 87% of clearly different pairs rightly. Its charge transition levels missed 12 by 0.29 eV (15%), the screened hybrid's by 0.27 (14%), and both ordered only 55% rightly. HSE06 had the measured type of doping in 24 of 26 cases, and the site, shape or spin in 10 of 14, some of them measured on thicker crystals, and two hosts' ionisation energies missed by 3% on average. Before doubtful measurements were set aside those were 25 of 29, 10 of 15 and, for three hosts, 6%. No formation energy was checked against a measurement. In r²SCAN+rVV10, and mostly in Mo and W dichalcogenides, a cell about twice as large moved formation energies and levels by 0.02 eV on average (under 1% of the mean energy or gap), though a shallow carrier's can move by 0.2. In that functional VASP repeated 49 formation energies to 0.02 eV on average (0.7% of their mean size), and 99 levels to under 0.01 eV (0.3% of the gap). In 59 cases from across this kind, a search with three times the starts found an HSE06 state that was over 0.1 eV lower (4% of a typical gap) at 10 of 195 charges, by up to 0.85 eV, though at none in a Mo or W dichalcogenide.", "definitions": "A defect counts as named while its guests stay near their sites and no other atom leaves its own by most of a bond. Other defects of the same atoms, such as swaps, weren't searched in full. Charge transition levels are thermodynamic, between the lowest shapes and spins found at each charge, and include the weakly screened energy of charging a sheet in vacuum. Of the band gaps, only the screened hybrid's and G₀W₀'s have that energy too, so a level just beyond another method's edge (a negative depth) can be inside a free sheet's gap. The screened hybrid's depths can be a few tenths of an eV too large, as its gap is mostly wider than G₀W₀'s and lacks spin–orbit coupling. A substrate or a dielectric would narrow the gap, and make donors and acceptors shallower. A carrier spreads over the cell if its mean weight on the outer half of the atoms is over 60% of that on all. A charge that is only such a carrier isn't counted, and a method that doesn't hold a charge has no value for its levels. A defect that is positive at mid-gap acts as a donor, and one that is negative as an acceptor, while a neutral one may still be a deep trap. There two charges are given where a level lies within 0.1 eV, and a neutral defect's spread carrier counts as given up. The screening length is 2π times the in-plane polarisability. One-electron levels are Kohn–Sham eigenvalues above that method's valence band, aligned by the far atoms with no charge correction. They're among the ten bands on either side of the last filled one, less those that spread over the cell. Without spin or spin–orbit coupling each holds two electrons. HSE06's solid reservoirs have r²SCAN+rVV10's cells, which are scaled to its own minimum unless they hold layers, chains or molecules. In a limit that is rich in one of the host's elements, the monolayer sets the other's, and no further compound is considered. A method in which the monolayer is unstable against its elements has no such limits. Heights count from the bent sheet, and nearest atoms are in Å from the defect's middle, with z along the normal. Moments are Hirshfeld's. A small v is a vacancy.", "notes": ["The functionals differ over magnetic metals, and HSE06 suits them least, so formation energies from metallic Fe are less sure, though the levels don't rest on that. In HSE06, r²SCAN+rVV10 and rev-vdW-DF2 that metal has 2.9, 2.6 and 2.1 μB, and a cohesion of 3.3, 4.9 and 5.0 eV an atom.", "Fe_Mo–v_Se(+1) has opposed moments in HSE06, which favours them, so it may be a broken-symmetry stand-in for the true spin state. Its largest moment is 2.8 μB there, and 2.1 in r²SCAN+rVV10.", "Fe_Mo–v_Se(+1) ended with other moments in rev-vdW-DF2 than it started with.", "Fe_Mo–v_Se(0) has another spin within 0.05 eV in HSE06, so its spin is undecided.", "Fe_Mo–v_Se(0) has opposed moments in HSE06, which favours them, so it may be a broken-symmetry stand-in for the true spin state. Its largest moment is 2.5 μB there, and 2.1 in r²SCAN+rVV10.", "Fe_Mo–v_Se(0) ended with other moments in rev-vdW-DF2 than it started with.", "Fe_Mo–v_Se(-1) is counted, in r²SCAN+rVV10 and the runs that start from it, with a net spin of 1 μB.", "Fe_Mo–v_Se(-1) has another spin within 0.05 eV in HSE06, so its spin is undecided.", "Fe_Mo–v_Se(-1) has opposed moments in HSE06, which favours them, so it may be a broken-symmetry stand-in for the true spin state. Its largest moment is 3.5 μB there, and 1.6 in r²SCAN+rVV10.", "Fe_Mo–v_Se(-1) ended with other moments in rev-vdW-DF2 than it started with.", "In HSE06 the level to the charge +2 lies well inside the valence band, and isn't listed.", "In HSE06 the charge -2 is stable over less than 0.15 eV, which is within the method's error."], "host_values": {"lattice_constants_Å": {"HSE06": [3.281], "r²SCAN+rVV10": [3.304], "rev-vdW-DF2": [3.304]}, "bonds_in_HSE06_Å": {"Mo–Se": [2.51]}, "band_gap_eV": {"HSE06": 1.98, "screened hybrid": 2.44, "r²SCAN+rVV10": 1.57, "rev-vdW-DF2": 1.49, "r²SCAN+rVV10 with spin–orbit coupling": 1.46, "G₀W₀ from r²SCAN, on HSE06's structure": 2.18}, "valence_band_from_the_vacuum_eV": {"HSE06": -5.72, "screened hybrid": -5.99, "r²SCAN+rVV10": -5.58, "rev-vdW-DF2": -5.53, "r²SCAN+rVV10 with spin–orbit coupling": -5.48}, "static_screening_length_in_r²SCAN+rVV10_Å": 49.5, "carriers_trapped_by_the_perfect_sheet": {"about": "In the same cells and methods, the sheet with no defect was searched for a pair of holes or of electrons that traps itself, from joined atoms and broken bonds, and in HSE06 for a single carrier, from a few distortions. A positive depth means that they are lower trapped than in the band, and a negative one that the state is metastable. No barrier to trapping was calculated, and none of this was checked against a measurement.", "states": [{"carriers": "an electron", "structure_in_HSE06": "No bond is made or broken. The largest moment is 0.53 μB, on Mo.", "transition": "(0/-1)", "below_the_conduction_band_eV": {"HSE06": -0.29, "screened hybrid": -0.07}}]}, "formation_energy_eV_per_formula_unit": {"HSE06": -2.31, "r²SCAN+rVV10": -2.05, "rev-vdW-DF2": -1.85}}, "formation_energy_when_neutral_eV": {"from bcc Fe, bcc Mo and solid Se (P3_121)": {"HSE06": 4.82, "r²SCAN+rVV10": 4.68, "rev-vdW-DF2": 4.18, "r²SCAN+rVV10 in the large cell": 4.68}, "on the two limits": "They are lower bounds, since a guest's own compounds with the host's elements may form first, which can raise them by several eV.", "Mo-rich, with Fe from bcc Fe": {"HSE06": 3.66, "r²SCAN+rVV10": 3.66, "rev-vdW-DF2": 3.25}, "Se-rich, with Fe from bcc Fe": {"HSE06": 2.51, "r²SCAN+rVV10": 2.64, "rev-vdW-DF2": 2.33}}, "energy_to_part_it_into_its_two_neutral_defects_eV": {"HSE06": 1.13, "r²SCAN+rVV10": 1.12, "rev-vdW-DF2": 0.9}, "charge_with_the_Fermi_level_at_mid_gap": {"HSE06": "0", "screened hybrid": "0", "r²SCAN+rVV10": "0", "rev-vdW-DF2": "0"}, "charges_stable_within_the_gap": {"HSE06": [1, 0, -1, -2], "screened hybrid": [1, 0, -1, -2]}, "charge_transition_levels": [{"transition": "(+1/0)", "from_the_vacuum_eV": {"HSE06": -5.48, "screened hybrid": -5.35, "r²SCAN+rVV10": -5.39, "rev-vdW-DF2": -5.27, "r²SCAN+rVV10 with spin–orbit coupling": -5.38, "r²SCAN+rVV10 in the large cell": -5.4}, "above_the_valence_band_eV": {"HSE06": 0.25, "screened hybrid": 0.64, "r²SCAN+rVV10": 0.19, "rev-vdW-DF2": 0.27, "r²SCAN+rVV10 with spin–orbit coupling": 0.1, "r²SCAN+rVV10 in the large cell": 0.18}, "below_the_conduction_band_eV": {"HSE06": 1.73, "screened hybrid": 1.8, "r²SCAN+rVV10": 1.38, "rev-vdW-DF2": 1.23, "r²SCAN+rVV10 with spin–orbit coupling": 1.36, "r²SCAN+rVV10 in the large cell": 1.39}}, {"transition": "(0/-1)", "caution": "Some of these results are doubtful; see the notes after them.", "from_the_vacuum_eV": {"HSE06": -4.46, "screened hybrid": -4.39, "r²SCAN+rVV10": -4.45, "rev-vdW-DF2": -4.5, "r²SCAN+rVV10 with spin–orbit coupling": -4.44, "r²SCAN+rVV10 in the large cell": -4.45}, "above_the_valence_band_eV": {"HSE06": 1.27, "screened hybrid": 1.6, "r²SCAN+rVV10": 1.13, "rev-vdW-DF2": 1.03, "r²SCAN+rVV10 with spin–orbit coupling": 1.04, "r²SCAN+rVV10 in the large cell": 1.13}, "below_the_conduction_band_eV": {"HSE06": 0.71, "screened hybrid": 0.84, "r²SCAN+rVV10": 0.44, "rev-vdW-DF2": 0.46, "r²SCAN+rVV10 with spin–orbit coupling": 0.43, "r²SCAN+rVV10 in the large cell": 0.44}, "notes_on_the_results": {"caution": ["At the charge -1, r²SCAN+rVV10 has another shape or spin than HSE06, and rev-vdW-DF2 starts from that."]}}, {"transition": "(-1/-2)", "caution": "Some of these results are doubtful; see the notes after them.", "from_the_vacuum_eV": {"HSE06": -3.75, "screened hybrid": -3.75, "r²SCAN+rVV10": -3.55, "rev-vdW-DF2": -3.1, "r²SCAN+rVV10 with spin–orbit coupling": -3.55, "r²SCAN+rVV10 in the large cell": -3.56}, "above_the_valence_band_eV": {"HSE06": 1.97, "screened hybrid": 2.23, "r²SCAN+rVV10": 2.03, "rev-vdW-DF2": 2.43, "r²SCAN+rVV10 with spin–orbit coupling": 1.93, "r²SCAN+rVV10 in the large cell": 2.02}, "below_the_conduction_band_eV": {"HSE06": 0.01, "screened hybrid": 0.2, "r²SCAN+rVV10": -0.46, "rev-vdW-DF2": -0.94, "r²SCAN+rVV10 with spin–orbit coupling": -0.47, "r²SCAN+rVV10 in the large cell": -0.45}, "notes_on_the_results": {"caution": ["At the charge -1, r²SCAN+rVV10 has another shape or spin than HSE06, and rev-vdW-DF2 starts from that."]}}], "agreement_of_the_methods": "HSE06, r²SCAN+rVV10 and rev-vdW-DF2 agree on the sign of the formation energy from the elements, and span 0.64 eV, or 13% of the largest. HSE06, screened hybrid, r²SCAN+rVV10 and rev-vdW-DF2 agree on its charge at mid-gap. From the vacuum, the 4 functionals' (+1/0) levels span 0.21 eV, or 11% of HSE06's gap. From the vacuum, the 4 functionals' (0/-1) levels span 0.11 eV, or 6% of HSE06's gap. From the vacuum, the 4 functionals' (-1/-2) levels span 0.65 eV, or 33% of HSE06's gap.", "states": [{"charge": 1, "method": "HSE06", "net_spin_μB": 1, "structure": "One Fe lies 0.10 Å along the normal and 0.14 Å sideways from a site of Mo, with 5 Se at 2.42 (×4) and 2.45 Å and 5 Mo at 3.19 (×2), 3.29 (×2) and 3.41 Å. A site of Se is empty, and around it Mo–Mo is 3.24 Å, against 3.28 Å in the perfect sheet. The two sites are 2.51 Å apart.", "largest_moments_μB": ["Fe 2.82", "Mo -0.76", "Mo 0.37", "Mo -0.34", "Mo -0.32", "Mo -0.20", "Mo -0.17"], "Bader_charges_e": ["Fe +0.74"], "one_electron_levels_in_the_gap_eV": {"HSE06": ["0.97: up, empty, 58% on Mo, 37% on Se, 5% on Fe", "1.06: up, empty, 54% on Se, 33% on Mo, 13% on Fe", "1.13: up, empty, 50% on Se, 39% on Mo, 11% on Fe", "1.42: up, empty, 63% on Mo, 32% on Se, 5% on Fe", "1.87: up, empty, 77% on Mo, 22% on Se", "1.36: down, empty, 52% on Mo, 24% on Fe, 24% on Se", "1.55: down, empty, 52% on Mo, 25% on Se, 23% on Fe", "1.83: down, empty, 57% on Mo, 22% on Se, 21% on Fe", "1.90: down, empty, 71% on Mo, 21% on Se, 8% on Fe"], "r²SCAN+rVV10 with spin–orbit coupling": ["0.49: empty", "0.67: empty", "0.76: empty", "0.85: empty", "0.95 (×2): empty", "1.16: empty", "1.32 (×2): empty", "1.44: empty"]}, "charge_correction_eV": 0.71, "nearest_atoms": ["Fe -0.01 -1.01 -0.16", "Se 1.56 -1.72 1.52", "Se -1.58 -1.75 1.52", "Se 1.64 -1.85 -1.72", "Se -1.65 -1.87 -1.72", "Se 0.02 0.94 -1.63", "Mo -1.60 2.00 -0.13", "Mo 1.64 2.01 -0.13", "Se -3.18 1.02 1.57", "Mo 1.67 -3.73 -0.04", "Mo -1.66 -3.74 -0.04", "Se -1.58 3.80 1.61", "Se 3.21 1.04 1.58", "Se 1.61 3.81 1.61", "Mo 3.29 -0.84 -0.07", "Mo -3.29 -0.87 -0.07"], "next_states_found": [{"higher_by_eV": {"HSE06": 0.08}, "net_spin_μB": 3, "structure": "One Fe lies 0.13 Å along the normal and 0.33 Å sideways from a site of Mo, with 5 Se at 2.40 (×4) and 2.46 Å and 4 Mo at 3.05 (×2), 3.31 and 3.33 Å. A site of Se is empty, and around it Mo–Mo is 3.38 Å, against 3.28 Å in the perfect sheet. The two sites are 2.51 Å apart."}, {"higher_by_eV": {"HSE06": 0.41}, "net_spin_μB": 5, "structure": "One Fe lies 0.12 Å along the normal and 0.41 Å sideways from a site of Mo, with 5 Se at 2.36 (×2), 2.42 (×2) and 2.55 Å and 3 Mo at 2.95, 3.06 and 3.19 Å. A site of Se is empty, and around it Mo–Mo is 3.35 Å, against 3.28 Å in the perfect sheet. The two sites are 2.51 Å apart."}]}, {"charge": 0, "method": "HSE06", "net_spin_μB": 2, "structure": "One Fe lies 0.15 Å along the normal and 0.32 Å sideways from a site of Mo, with 5 Se at 2.38 (×4) and 2.48 Å and 4 Mo at 3.06 (×2) and 3.35 (×2) Å. A site of Se is empty, and around it Mo–Mo is 3.35 Å, against 3.28 Å in the perfect sheet. The two sites are 2.51 Å apart.", "largest_moments_μB": ["Fe 2.55", "Mo 0.56", "Mo 0.56", "Mo -0.36", "Mo -0.36", "Mo -0.35", "Mo -0.35"], "Bader_charges_e": ["Fe +0.74"], "one_electron_levels_in_the_gap_eV": {"HSE06": ["0.24: up, filled, 67% on Mo, 31% on Se", "1.38: up, empty, 60% on Mo, 32% on Se, 8% on Fe", "1.55 (×2): up, empty, 54% on Mo, 38% on Se, 8% on Fe", "1.64: up, empty, 52% on Se, 32% on Mo, 16% on Fe", "0.03: down, filled, 70% on Mo, 26% on Se", "0.15: down, filled, 68% on Mo, 27% on Se, 5% on Fe", "1.48: down, empty, 65% on Mo, 27% on Se, 8% on Fe", "1.85: down, empty, 70% on Mo, 26% on Se"], "r²SCAN+rVV10 with spin–orbit coupling": ["0.11: filled", "0.35: filled", "0.88: empty", "0.97: empty", "1.09: empty", "1.16: empty", "1.19: empty", "1.33: empty", "1.37: empty"]}, "nearest_atoms": ["Fe 0.00 -1.11 -0.21", "Se 0.00 0.99 -1.53", "Se -1.58 -1.65 1.50", "Se 1.58 -1.65 1.50", "Se 1.70 -1.78 -1.74", "Se -1.70 -1.78 -1.74", "Mo -1.67 2.09 -0.11", "Mo 1.67 2.09 -0.11", "Mo 1.70 -3.64 -0.06", "Mo -1.70 -3.64 -0.06", "Se -1.62 3.90 1.62", "Se 1.62 3.90 1.62", "Se 3.23 1.12 1.59", "Se -3.23 1.12 1.59", "Mo 3.33 -0.75 -0.08", "Mo -3.33 -0.75 -0.08", "Se 0.00 -4.58 -1.67", "Se 0.00 -4.53 1.59"], "next_states_found": [{"higher_by_eV": {"HSE06": 0.03}, "net_spin_μB": 0, "structure": "One Fe lies 0.15 Å along the normal and 0.25 Å sideways from a site of Mo, with 5 Se at 2.38 (×2), 2.41 (×2) and 2.47 Å and 4 Mo at 3.10 (×2), 3.31 and 3.34 Å. A site of Se is empty, and around it Mo–Mo is 3.29 Å, against 3.28 Å in the perfect sheet. The two sites are 2.51 Å apart. Its moments are opposed (a broken-symmetry state), so this isn't a true gap between multiplets."}, {"higher_by_eV": {"HSE06": 0.06}, "net_spin_μB": 2, "structure": "One Fe lies 0.10 Å along the normal and 0.05 Å sideways from a site of Mo, with 5 Se at 2.41, 2.50 (×2) and 2.52 (×2) Å and 6 Mo at 3.26 (×2), 3.30, 3.32, 3.34 and 3.36 Å. A site of Se is empty, and around it Mo–Mo is 3.23 Å, against 3.28 Å in the perfect sheet. The two sites are 2.51 Å apart. Its moments are opposed (a broken-symmetry state), so this isn't a true gap between multiplets."}]}, {"charge": -1, "method": "HSE06", "net_spin_μB": 3, "structure": "One Fe lies 0.10 Å along the normal and 0.05 Å sideways from a site of Mo, with 5 Se at 2.44, 2.48, 2.52 (×2) and 2.54 Å and 6 Mo at 3.28 (×3), 3.30, 3.34 and 3.37 Å. A site of Se is empty, and around it Mo–Mo is 3.19 Å, against 3.28 Å in the perfect sheet. The two sites are 2.51 Å apart.", "largest_moments_μB": ["Fe 3.46", "Mo -0.92", "Mo 0.37", "Mo -0.28", "Mo -0.19", "Mo 0.17", "Se 0.15"], "Bader_charges_e": ["Fe +0.94"], "one_electron_levels_in_the_gap_eV": {"HSE06": ["0.06: up, filled, 69% on Mo, 30% on Se", "0.52: up, filled, 80% on Se, 11% on Fe, 10% on Mo", "0.57: up, filled, 59% on Mo, 37% on Se, 5% on Fe", "1.36: up, empty, 62% on Mo, 34% on Se", "1.61: up, empty, 62% on Mo, 33% on Se, 5% on Fe", "0.14: down, filled, 62% on Mo, 26% on Se, 12% on Fe", "0.21: down, filled, 57% on Mo, 27% on Se, 16% on Fe", "1.69: down, empty, 62% on Mo, 24% on Se, 14% on Fe"], "r²SCAN+rVV10 with spin–orbit coupling": ["0.15: filled", "0.27 (×2): filled", "0.56: filled", "0.59: filled", "1.18: empty", "1.33: empty", "1.38: empty"]}, "charge_correction_eV": 0.73, "nearest_atoms": ["Fe 0.01 -0.92 -0.17", "Se 1.57 -1.83 1.53", "Se -1.60 -1.86 1.53", "Se 0.01 0.94 -1.74", "Se 1.66 -1.96 -1.76", "Se -1.68 -1.97 -1.75", "Mo -1.59 1.94 -0.16", "Mo 1.59 1.95 -0.17", "Se -3.16 0.92 1.55", "Se 3.16 0.94 1.55", "Se -1.59 3.72 1.59", "Se 1.58 3.72 1.59", "Mo 3.28 -0.97 -0.08", "Mo -3.29 -0.99 -0.07", "Mo 1.62 -3.84 -0.04", "Mo -1.65 -3.85 -0.04"], "next_states_found": [{"higher_by_eV": {"HSE06": 0.05}, "net_spin_μB": 1, "structure": "One Fe lies 0.16 Å along the normal and 0.30 Å sideways from a site of Mo, with 5 Se at 2.38 (×2), 2.40 (×2) and 2.46 Å and 4 Mo at 3.05, 3.10, 3.28 and 3.42 Å. A site of Se is empty, and around it Mo–Mo is 3.31 Å, against 3.28 Å in the perfect sheet. The two sites are 2.51 Å apart. Its moments are opposed (a broken-symmetry state), so this isn't a true gap between multiplets."}, {"higher_by_eV": {"HSE06": 0.2}, "net_spin_μB": 1, "structure": "One Fe lies 0.15 Å along the normal and 0.12 Å sideways from a site of Mo, with 5 Se at 2.41 (×4) and 2.49 Å and 5 Mo at 3.23 (×2), 3.28 (×2) and 3.43 Å. A site of Se is empty, and around it Mo–Mo is 3.07 Å, against 3.28 Å in the perfect sheet. The two sites are 2.52 Å apart. Its moments are opposed (a broken-symmetry state), so this isn't a true gap between multiplets."}]}, {"charge": -2, "method": "HSE06", "net_spin_μB": 4, "structure": "One Fe lies 0.08 Å along the normal and 0.05 Å sideways from a site of Mo, with 5 Se at 2.43, 2.50 (×2) and 2.53 (×2) Å and 6 Mo at 3.25 (×2), 3.30 (×2) and 3.36 (×2) Å. A site of Se is empty, and around it Mo–Mo is 3.16 Å, against 3.28 Å in the perfect sheet. The two sites are 2.51 Å apart.", "largest_moments_μB": ["Fe 3.47", "Mo -0.29", "Mo -0.29", "Mo 0.23", "Mo 0.23", "Se 0.14", "Se 0.14"], "Bader_charges_e": ["Fe +0.95"], "one_electron_levels_in_the_gap_eV": {"HSE06": ["0.11: up, filled, 69% on Mo, 30% on Se", "0.60: up, filled, 54% on Se, 40% on Mo, 6% on Fe", "0.67: up, filled, 60% on Se, 33% on Mo, 7% on Fe", "0.72: up, filled, 59% on Mo, 37% on Se, 5% on Fe", "1.78: up, empty, 63% on Mo, 33% on Se", "0.11: down, filled, 62% on Mo, 27% on Se, 11% on Fe", "0.31 (×2): down, filled, 55% on Mo, 27% on Se, 17% on Fe", "0.43: down, filled, 59% on Mo, 28% on Se, 13% on Fe"], "r²SCAN+rVV10 with spin–orbit coupling": ["0.02: filled", "0.18 (×2): filled", "0.23: filled", "0.39: filled", "0.69: filled", "0.72: filled", "0.82: filled", "1.31: empty"]}, "charge_correction_eV": 2.92, "nearest_atoms": ["Fe 0.00 -0.92 -0.16", "Se 1.59 -1.84 1.53", "Se -1.60 -1.84 1.53", "Se 0.00 0.91 -1.75", "Se 1.67 -1.97 -1.75", "Se -1.67 -1.97 -1.75", "Mo -1.58 1.91 -0.17", "Mo 1.58 1.91 -0.17", "Se -3.16 0.93 1.55", "Se 3.16 0.93 1.55", "Se -1.58 3.70 1.58", "Se 1.58 3.70 1.58", "Mo 3.30 -0.97 -0.08", "Mo -3.30 -0.97 -0.08", "Mo 1.65 -3.85 -0.04", "Mo -1.65 -3.85 -0.04"], "next_states_found": [{"higher_by_eV": {"HSE06": 0.24}, "net_spin_μB": 2, "structure": "One Fe lies 0.14 Å along the normal and 0.21 Å sideways from a site of Mo, with 5 Se at 2.38 (×2), 2.41 (×2) and 2.49 Å and 4 Mo at 3.16, 3.20, 3.24 and 3.42 Å. A site of Se is empty, and around it Mo–Mo is 3.27 Å, against 3.28 Å in the perfect sheet. The two sites are 2.52 Å apart. Its moments are opposed (a broken-symmetry state), so this isn't a true gap between multiplets."}]}], "lowest_neutral_shapes_of_the_search": [{"method": "r²SCAN+rVV10, roughly, in the small cell", "above_the_lowest_eV": 0.0, "net_spin_μB": 2, "structure": "One Fe lies 0.12 Å along the normal and 0.22 Å sideways from a site of Mo, with 5 Se at 2.39 (×4) and 2.41 Å and 4 Mo at 3.13, 3.15, 3.32 and 3.35 Å. A site of Se is empty, and around it Mo–Mo is 3.27 Å, against 3.30 Å in the perfect sheet. The two sites are 2.53 Å apart."}, {"method": "r²SCAN+rVV10, roughly, in the small cell", "above_the_lowest_eV": 0.38, "net_spin_μB": 4, "structure": "One Se lies 1.64 Å inwards and 0.35 Å sideways from a site of Se, with 1 Fe at 2.32 Å and 2 Mo at 2.35 and 2.38 Å. One Fe lies 0.76 Å sideways from a site of Mo, with 5 Se at 2.32 and 2.37 (×4) Å and 2 Mo at 2.74 Å. A site of Se is empty, and around it Mo–Mo is 3.77 Å, against 3.30 Å in the perfect sheet."}, {"method": "r²SCAN+rVV10, roughly, in the small cell", "above_the_lowest_eV": 0.71, "net_spin_μB": 0, "structure": "One Se lies 1.22 Å inwards and 0.38 Å sideways from a site of Se, with 1 Fe at 2.20 Å and 2 Mo at 2.35 and 2.37 Å. One Fe lies 0.12 Å along the normal and 0.67 Å sideways from a site of Mo, with 5 Se at 2.20, 2.27, 2.29 and 2.40 (×2) Å and 3 Mo at 2.76, 2.91 and 3.08 Å. A site of Se is empty, and around it Mo–Mo is 3.64 Å, against 3.30 Å in the perfect sheet."}, {"method": "r²SCAN+rVV10, roughly, in the small cell", "above_the_lowest_eV": 0.77, "net_spin_μB": 6, "structure": "One Fe lies 0.14 Å along the normal and 0.44 Å sideways from a site of Mo, with 5 Se at 2.37 (×2), 2.40, 2.42 and 2.48 Å and 3 Mo at 2.92, 3.04 and 3.23 Å. A site of Se is empty, and around it Mo–Mo is 3.49 Å, against 3.30 Å in the perfect sheet. The two sites are 2.53 Å apart."}], "run_times": ["r²SCAN+rVV10 single point in our DFT code (48 atoms): 16 s on 4 vCPUs (AMD EPYC).", "r²SCAN+rVV10 rough relaxations of the search, up to eight in turn, in our DFT code, 22 runs (47 atoms): 71 to 1,628 s each on 4 vCPUs (AMD EPYC 9755).", "relaxations with a learned potential, and not DFT (47 atoms): 3 s on one shared H100.", "relaxations with the learned potential PET-MAD, and not DFT (47 atoms): 116 s on 16 vCPUs (AMD EPYC).", "r²SCAN+rVV10 single point in our DFT code, 7 runs (107 to 108 atoms): 47 to 444 s each on 16 vCPUs (AMD EPYC, AMD EPYC 9755, Intel Xeon 6975P-C).", "r²SCAN+rVV10 relaxation in our DFT code, 19 runs (107 atoms): 268 to 755 s each on 16 vCPUs (AMD EPYC 9755, Intel Xeon 6975P-C, Intel Xeon Platinum 8488C).", "HSE06 single point in our DFT code (108 atoms): 18 s on one H200.", "HSE06 relaxation in our DFT code, 27 runs (107 atoms): 14 to 54 s each on one H100.", "HSE06 search for a lower electronic state in our DFT code, 8 runs (107 atoms): 60 to 203 s each on one H100.", "r²SCAN+rVV10 search for a lower electronic state in our DFT code, 6 runs (107 atoms): 628 to 928 s each on 16 vCPUs (AMD EPYC 9755, Intel Xeon 6975P-C).", "screened hybrid single point in our DFT code (108 atoms): 43 s on one H200.", "screened hybrid single point with a search for a lower electronic state in our DFT code, 5 runs (107 atoms): 161 to 213 s each on one H100.", "rev-vdW-DF2 single point in our DFT code (108 atoms): 30 s on 16 vCPUs (AMD EPYC).", "rev-vdW-DF2 relaxation with a search for a lower electronic state in our DFT code, 5 runs (107 atoms): 242 to 385 s each on 16 vCPUs (AMD EPYC 9755, Intel Xeon 6975P-C).", "r²SCAN+rVV10 spin–orbit single point in our DFT code (108 atoms): 20 s on one H200.", "r²SCAN+rVV10 spin–orbit single point with a search for a lower electronic state in our DFT code, 5 runs (107 atoms): 52 to 96 s each on one H100.", "r²SCAN+rVV10 single point in our DFT code (243 atoms): 16 s on one H100.", "r²SCAN+rVV10 relaxation in our DFT code, 5 runs (242 atoms): 38 to 52 s each on one H100."]}